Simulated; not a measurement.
{"title": "Selective deposition: binding and first reactions of MoO₂Cl₂ [dichlorodioxomolybdenum] on Si₀.₅Ge₀.₅(100), with OH on each dimer's Si and H on its Ge, on alternate sides of the row", "notation": "A star marks what is bound to the surface. ·H marks a molecule or ligand that has taken up a hydrogen.", "series": [{"series": "Selective deposition: MoO₂Cl₂ [dichlorodioxomolybdenum] on each surface", "what_changes": "the surface"}, {"series": "Selective deposition: each precursor on Si₀.₅Ge₀.₅(100), with OH on each dimer's Si and H on its Ge, on alternate sides of the row", "what_changes": "the precursor"}], "method": {"slab": "The slab was cut from the bulk crystal, with 7 atomic layers and an H-capped back. The lowest 2 layers and their H are held. The best arrangements from annealing with the learned potential PET-MAD-S were at most 0.01 eV lower in DFT. For this record DFT relaxed all but the 32 held atoms of the slab's 84 (Ge₂₈Si₂₈H₂₄O₄), in a periodic cell of 11.07 by 11.07 Å at 90° (1.22 nm²) that is 30 Å high.", "dft": "Plane-wave PAW DFT, with a cutoff of 540 eV (around which the plane waves fade out), a 2×2 mesh of k-points shifted from Γ by 0.5 and 0.5 of a step, Gaussian smearing of 0.01 eV and a dipole correction. Each gas is one molecule in a box, at the same cutoff. Structures were converged on r²SCAN+rVV10's own forces, to 0.03 eV/Å unless a doubt says otherwise, by our optimiser, in which a learned potential only chooses the next point. Each energy is then a single point with a search for lower electronic states, magnetic ones included. The values in HSE06-D3(BJ), optB88-vdW and rev-vdW-DF2 are such single points on r²SCAN+rVV10's structures, and not those methods' own minima or saddles. ωB97M-V was run only where r²SCAN+rVV10 gives the slab a gap of over 1.2 eV in all the states concerned.", "search_for_poses": "Poses of the whole molecule were proposed by the learned potential PET-MAD-S 1.6.0 and another learned potential, from 208 starts and by brief heating. DFT relaxed 7 of the lowest. The bound state is the lowest that stayed whole, of those and of the reactions' own starts, and a lower one may exist.", "search_for_reactions": "The sorts of reaction were chosen by rule, from the molecule's groups and the face's sites. Each was searched with the potential PET-MAD (PET-MAD-S 1.6, learned from r²SCAN without spin), with D3(BJ) added, from many docked starts at a few sites of each kind and from the lowest poses, by climbing from half-made bonds and by driving them. A second search with a learned potential proposed further paths. DFT followed the likeliest paths of the likeliest sorts, going by their tops and by how firmly their products are held. A product is its own path's, and a lower one may lie at another site. A saddle has a negative curvature in DFT, and was followed down on both sides. No barrier was searched for between the gas, the bound state and a path's own start. A lower path, or another reaction altogether, may exist.", "warnings": "The optimiser's points go through the program's interface for dynamics, which can warn of a trajectory's energy whenever the search jumps to an unrelated structure. A real change of electronic state at a given structure shows against its single point, and is then listed as a doubt.", "states": "All of these are r²SCAN+rVV10's, unless a key names another method. An atom's number is its place in the cell, and a bonded neighbour is any atom within about 1.3 times the sum of the covalent radii, which at a saddle can be a mere contact. Energies count from the surface before the step, with any arriving gas far away. An imaginary wavenumber is from DFT's curvature along a direction that the optimiser's model gave, so its size is a lower limit. Bader's charges are left out where their basins were doubtful, and on a slab with covalent bonds between like atoms, where their signs can mislead. Löwdin's are on another scale, and are too positive by the electrons that their orbitals miss, as their mean shows. Atoms' moments are Hirshfeld's. A slab's gap and edges are those of the whole thin slab at its k-points, surface states and underside included, so they aren't the material's own. Those points omit Γ, so they can overstate even the slab's gap, and serve only to compare states. Where a molecule has no bound empty level, its LUMO is a state of its box. The dipole is the whole cell's, and is positive where its positive end is on top. Lists of vibrations hold the other atoms still, and so can give a smaller imaginary one. Positions are those of the molecule and the atoms that hold it, with the vacuum along +z."}, "known_errors": ["This method's transition states missed our check against measurements: r²SCAN+rVV10 put 18 of 19, mostly of small molecules on silicon and metals, lower against the gas than experiments do, and was off by 0.38 eV on average (76% of their mean size, or 3.7 decades in a rate at 250 °C), and rev-vdW-DF2 by 0.30 eV (59%). A second check judged r²SCAN+rVV10's mean errors by pass marks that we fixed beforehand. Its measurements are mostly of small molecules, and its desorptions mostly of weakly bound ones, near 200 K. The 55 free-energy barriers to desorption from metals were 22% off, mostly too high, which passes, but is no better than guessing one value for all (rev-vdW-DF2 was 30% off, mostly too low, and misses). Without Au and Ag r²SCAN+rVV10's error is 32%, which would miss. The 31 on bare oxides and graphite were 18% off, which passes (rev-vdW-DF2 was 29% off, and misses). The 20 prefactors of desorption were 1.5 decades off, mostly too high, which only just passes, but is no better than guessing one value for all. The 16 free-energy barriers to a first reaction on metals were 26% off, mostly too low, which misses (rev-vdW-DF2 was 26% off, mostly too low, and misses). The 14 free-energy barriers to a layer's decomposition on metals were 51% off, mostly too high, which misses, and is no better than guessing one value for all (rev-vdW-DF2 was 50% off, and misses). The worst was four times too high, in a perfect layer that left its fragments no free site, and 3 more layers gave no value. The 10 chances that a precursor reacts at a collision were 4.2 decades off, too high in 8, which misses, and is no better than guessing one value for all (rev-vdW-DF2 was 4.0 decades off, too high in 8, and misses). About half of those references are our estimates from the dose that saturates a face, whereas the calculation is for its best site. The 12 chances that H₂ or CH₄ reacts at a collision with a metal were 1.6 decades off, too high in 12, which passes (rev-vdW-DF2 was 1.0 decades off, too high in 10, and passes). The 43 full layers' densities were 27% off, which misses. On metals the outcome was right for 42 of 43 molecules that react on heating, and 18 of 27 that leave whole, which misses. Another 5 of its slowest cases hadn't ended. No rate was checked for a precursor of Mo, Ru or Hf, on a native oxide, or for any precursor on a layer.", "In r²SCAN+rVV10, 39 bound states moved by 0.02 eV on average (1% of the binding), and by 0.2 eV at most. The tops of 34 fastest reactions moved by 0.11 eV (11% of the barrier): four were lower by 0.1 to 0.5 eV, and three were higher, the worst by 0.8 and 1.2 eV. Once a slower reaction's top fell by 0.5 eV, which made it the fastest. Both searches share their potentials and their rules for sites, so they can miss the same path.", "Outside the rates, energies are electronic ones, extrapolated to no smearing, with no zero-point, thermal or entropy terms and no spin–orbit coupling. They hold for this slab and coverage, and the slab's size wasn't varied for this case.", "The face is one ideal slab, without steps, defects or impurities other than any that its description names, and it carries one such molecule in each cell.", "These are calculated steps on ideal slabs, and no forecast of whether or where a film grows, even where the methods agree. A rule that we built on such steps called 22 of 50 published cases of selective deposition rightly (44%), where always saying “no selectivity” gets 25."], "binding": {"value": {"quantity": "adsorption energy, which is negative where it binds. With its sign turned it's the barrier to desorption, if none lies in the way of adsorption", "eV": {"r²SCAN+rVV10": -0.92, "HSE06-D3(BJ)": -1.06, "optB88-vdW": -0.92, "rev-vdW-DF2": -0.77}, "agreement": "The slab's 4 methods with dispersion agree on the sign, and span 0.29 eV, or 32% of r²SCAN+rVV10's value."}, "relaxed_poses_above_the_lowest_in_r²SCAN+rVV10_eV": "0.00 (it reacted), 0.03 (it reacted), 0.04 (it reacted), 0.84, 0.84, 0.86, 0.86. These are the relaxations' own energies, before any search for a lower magnetic state.", "held_by": "1 bond between its Mo and the face's O, 1 hydrogen bond between its O and the face's H and 1 hydrogen bond between its Cl and the face's H", "shortest_distances_Å": {"its Mo to the face's O": 2.36, "its O to the face's H": 1.96, "its Cl to the face's H": 2.57}, "states": {"the surface alone": {"bonded_neighbours_Å": {"O73": "H74 0.96, Si49 1.66", "H77": "O76 0.96"}, "loewdin_charges_e": {"O73": -0.74, "H77": 0.43, "mean of all atoms": 0.04}, "gap_eV": {"r²SCAN+rVV10": 1.48, "HSE06-D3(BJ)": 1.89}, "band_edges_from_the_vacuum_eV": {"r²SCAN+rVV10": {"highest_filled": -4.72, "lowest_empty": -3.24}, "HSE06-D3(BJ)": {"highest_filled": -4.98, "lowest_empty": -3.09}}, "dipole_e_Å": 0.23}, "the free molecule": {"bonded_neighbours_Å": {"Mo85": "O87 1.68, O86 1.68, Cl89 2.25, Cl88 2.25", "O87": "Mo85 1.68"}, "loewdin_charges_e": {"Mo85": 1.56, "O87": -0.41, "mean of all atoms": 0.04}, "homo_lumo_gap_eV": {"r²SCAN+rVV10": 4.18, "HSE06-D3(BJ)": 5.28}}, "the bound molecule": {"bonded_neighbours_Å": {"O73": "H74 0.96, Si49 1.72, Mo85 2.36", "H77": "O76 0.97", "Mo85": "O86 1.68, O87 1.70, O73 2.36, Cl89 2.29, Cl88 2.30", "O87": "Mo85 1.70"}, "loewdin_charges_e": {"O73": -0.74, "H77": 0.41, "Mo85": 1.57, "O87": -0.46, "mean of all atoms": 0.04}, "gap_eV": {"r²SCAN+rVV10": 0.81, "HSE06-D3(BJ)": 1.35}, "dipole_e_Å": -0.08}}, "vibrations": {"method": "r²SCAN+rVV10, harmonic, with imaginary wavenumbers written as negative", "moving_atoms": "H2Cl2MoO3", "zero_point_energy_less_the_reactants_eV": 0.05, "wavenumbers_per_cm": [3761, 3560, 1015, 995, 957, 898, 596, 442, 416, 397, 360, 319, 258, 246, 232, 192, 181, 134, 87, 75, 53, 50, 35, 24]}, "positions_Å": "Si49 6.14 5.02 15.07; O73 5.93 5.39 16.73; H74 6.59 4.98 17.30; O76 5.33 11.03 16.69; H77 5.41 10.07 16.83; Mo85 4.77 7.07 17.91; O86 3.90 8.07 18.93; O87 5.36 8.12 16.71; Cl88 3.06 5.72 17.19; Cl89 6.39 6.45 19.40"}, "reactions": [{"sort": "exchange of its Cl with the face's O–H", "equation": "O–H* + MoO₂Cl₂ → O–MoO₂Cl* + HCl", "reacting_bonds": {"where_the_path's_search_began": "at an OH bonded to one Si, with that group's own hydrogen", "bonds_to_form": ["H74–Cl88", "Mo85–O73"], "bonds_to_break": ["O73–H74"], "bonds_free_to_break_or_stay": ["Mo85–Cl88"]}, "outcome": "One saddle was found on the path. DFT relaxed another start at this site to a minimum with the by-product still adsorbed, and that gives the products on the surface. No way to it was joined. The by-product was then taken away and the rest relaxed by DFT, with no saddle for its leaving searched for.", "clusters": "A value “on a cluster” is the slab's in HSE06-D3(BJ), plus the named method's less HSE06-D3(BJ)'s on H4Cl2MoO3Si, which is cut from each structure around the reacting atoms, with H on its 3 cut bonds. A gas is its own cluster. Those runs are the DFT code's, all-electron and scalar-relativistic, with the functionals in x2c-TZVPPall with added diffuse functions, and with no counterpoise correction. CCSD(T) is on restricted Hartree–Fock orbitals, with a frozen core and frozen natural orbitals, in x2c-TZVPPall, and MP2 adds the step to x2c-QZVPPall with diffuse functions, without extrapolating. Whatever the cluster leaves out, such as most of a molecule's binding by dispersion, stays the hybrid's. As a test of the cut, the change from r²SCAN+rVV10 to HSE06-D3(BJ) in the barrier differs by 0.02 eV between cluster and slab, or 3% of that value.", "values": [{"quantity": "barrier, from the bound molecule to the highest saddle", "eV": {"r²SCAN+rVV10": 0.67, "HSE06-D3(BJ)": 0.72, "optB88-vdW": 0.63, "rev-vdW-DF2": 0.58}, "agreement": "The slab's 4 methods with dispersion span 0.14 eV, or 21% of r²SCAN+rVV10's value."}, {"quantity": "energy of the highest saddle, from the reactants apart", "eV": {"r²SCAN+rVV10": -0.25, "HSE06-D3(BJ)": -0.34, "optB88-vdW": -0.3, "rev-vdW-DF2": -0.18, "ωB97M-V on a cluster": -0.28}, "agreement": "The slab's 4 methods with dispersion agree on the sign, and span 0.16 eV, or 64% of r²SCAN+rVV10's value."}, {"quantity": "reaction energy with all the products on the surface, from the reactants apart", "eV": {"r²SCAN+rVV10": -0.91, "HSE06-D3(BJ)": -1.09, "optB88-vdW": -1.01, "rev-vdW-DF2": -0.87}, "agreement": "The slab's 4 methods with dispersion agree on the sign, and span 0.22 eV, or 24% of r²SCAN+rVV10's value."}, {"quantity": "reaction energy with the by-product in the gas, from the reactants apart", "eV": {"r²SCAN+rVV10": -0.48, "HSE06-D3(BJ)": -0.63, "optB88-vdW": -0.56, "rev-vdW-DF2": -0.47}, "agreement": "The slab's 4 methods with dispersion agree on the sign, and span 0.16 eV, or 33% of r²SCAN+rVV10's value."}, {"quantity": "desorption energy of the by-product, which includes the surface's relaxation afterwards, with no barrier searched for", "eV": {"r²SCAN+rVV10": 0.43, "HSE06-D3(BJ)": 0.46, "optB88-vdW": 0.45, "rev-vdW-DF2": 0.4}, "agreement": "The slab's 4 methods with dispersion agree on the sign, and span 0.06 eV, or 14% of r²SCAN+rVV10's value."}], "notes": ["CCSD(T) on a cluster gave no energy for the arriving gas. Its T₁ diagnostic of 0.025 is too large for one reference to be trusted."], "states": [{"state": "the path's start", "is": "a minimum", "energy_eV": -0.91, "lengths_Å": {"H74–Cl88": 2.45, "Mo85–O73": 2.25, "O73–H74": 0.97, "Mo85–Cl88": 2.36}, "bonded_neighbours_Å": {"O73": "H74 0.97, Si49 1.73, Mo85 2.25", "H74": "O73 0.97", "Mo85": "O86 1.67, O87 1.70, O73 2.25, Cl89 2.30, Cl88 2.36", "Cl88": "Mo85 2.36"}, "loewdin_charges_e": {"O73": -0.7, "H74": 0.42, "Mo85": 1.58, "Cl88": -0.39, "mean of all atoms": 0.04}, "gap_eV": {"r²SCAN+rVV10": 0.46, "HSE06-D3(BJ)": 0.95}, "dipole_e_Å": -0.2}, {"state": "the saddle", "is": "a saddle", "energy_eV": -0.25, "lengths_Å": {"H74–Cl88": 1.51, "Mo85–O73": 1.96, "O73–H74": 1.25, "Mo85–Cl88": 2.97}, "angles_deg": {"O73–H74–Cl88": 151, "Mo85–Cl88–H74": 53, "H74–O73–Mo85": 94, "Cl88–Mo85–O73": 62}, "imaginary_wavenumber_per_cm": 552, "bonded_neighbours_Å": {"O73": "H74 1.25, Si49 1.73, Mo85 1.96", "H74": "O73 1.25, Cl88 1.51", "Mo85": "O86 1.67, O87 1.69, O73 1.96, Cl89 2.25, Cl88 2.97", "Cl88": "H74 1.51, Mo85 2.97"}, "loewdin_charges_e": {"O73": -0.69, "H74": 0.29, "Mo85": 1.65, "Cl88": -0.37, "mean of all atoms": 0.04}, "gap_eV": {"r²SCAN+rVV10": 0.81, "HSE06-D3(BJ)": 1.31}, "dipole_e_Å": -0.15}, {"state": "the path's end", "is": "a minimum", "energy_eV": -0.51, "lengths_Å": {"H74–Cl88": 1.29, "Mo85–O73": 1.87, "O73–H74": 2.08, "Mo85–Cl88": 3.91}, "bonded_neighbours_Å": {"O73": "Si49 1.71, Mo85 1.87", "H74": "Cl88 1.29", "Mo85": "O86 1.68, O87 1.70, O73 1.87, Cl89 2.25", "Cl88": "H74 1.29"}, "loewdin_charges_e": {"O73": -0.71, "H74": 0.26, "Mo85": 1.67, "Cl88": -0.16, "mean of all atoms": 0.04}, "gap_eV": {"r²SCAN+rVV10": 0.96, "HSE06-D3(BJ)": 1.45}, "dipole_e_Å": -0.1}, {"state": "the leaving gas", "is": "a molecule of HCl", "lengths_Å": {"H74–Cl88": 1.28}, "bonded_neighbours_Å": {"H74": "Cl88 1.28", "Cl88": "H74 1.28"}, "loewdin_charges_e": {"H74": 0.28, "Cl88": -0.19, "mean of all atoms": 0.05}, "homo_lumo_gap_eV": {"r²SCAN+rVV10": 7.77, "HSE06-D3(BJ)": 8.29}}, {"state": "the products together on the surface", "bonded_neighbours_Å": {"O73": "Si49 1.69, Mo85 1.83", "H74": "Cl88 1.31", "Mo85": "O86 1.70, O87 1.70, O73 1.83, Cl89 2.25", "Cl88": "H74 1.31"}, "loewdin_charges_e": {"O73": -0.67, "H74": 0.27, "Mo85": 1.69, "Cl88": -0.26, "mean of all atoms": 0.04}, "gap_eV": {"r²SCAN+rVV10": 1.1, "HSE06-D3(BJ)": 1.58}, "dipole_e_Å": -0.18}, {"state": "the product without its by-product", "bonded_neighbours_Å": {"O73": "Si49 1.69, Mo85 1.83", "Mo85": "O86 1.70, O87 1.70, O73 1.83, Cl89 2.25"}, "loewdin_charges_e": {"O73": -0.68, "Mo85": 1.68, "mean of all atoms": 0.04}, "gap_eV": {"r²SCAN+rVV10": 1.02, "HSE06-D3(BJ)": 1.5}, "dipole_e_Å": -0.05}], "vibrations_at_its_top": {"method": "r²SCAN+rVV10, harmonic, with imaginary wavenumbers written as negative", "moving_atoms": "H2Cl2MoO3", "zero_point_energy_less_the_reactants_eV": -0.11, "wavenumbers_per_cm": [3597, 1343, 1015, 975, 875, 849, 719, 622, 450, 402, 364, 300, 266, 223, 208, 133, 120, 96, 75, 64, 55, 32, 25, -523]}, "positions_Å": {"the saddle": "Si49 6.10 5.06 15.02; O73 5.74 5.65 16.61; H74 5.74 6.87 16.89; Mo85 4.39 5.20 17.95; O86 4.56 3.53 17.92; O87 2.85 5.51 17.34; Cl88 5.28 8.02 17.74; Cl89 4.46 5.69 20.15", "the product without its by-product": "Si49 6.09 5.04 15.04; O73 5.69 5.51 16.62; Mo85 4.59 6.50 17.69; O86 2.98 6.18 17.26; O87 4.89 8.15 17.38; Cl89 4.92 6.05 19.87"}}, {"sort": "addition of the face's Ge–H to its oxo ligand", "equation": "Ge–H* + MoO₂Cl₂ → Ge–(MoO₂Cl₂·H)*", "reacting_bonds": {"where_the_path's_search_began": "at a GeH bonded to one Ge and two Si, with that group's own hydrogen", "bonds_to_form": ["H81–Mo85", "O86–Ge54"], "bonds_to_break": ["Ge54–H81"]}, "outcome": "One saddle was found on the path.", "values": [{"quantity": "barrier, from the bound molecule to the highest saddle", "eV": {"r²SCAN+rVV10": 0.76, "HSE06-D3(BJ)": 0.77, "optB88-vdW": 0.67, "rev-vdW-DF2": 0.66}, "agreement": "The slab's 4 methods with dispersion span 0.11 eV, or 14% of r²SCAN+rVV10's value."}, {"quantity": "energy of the highest saddle, from the reactants apart", "eV": {"r²SCAN+rVV10": -0.16, "HSE06-D3(BJ)": -0.29, "optB88-vdW": -0.25, "rev-vdW-DF2": -0.1}, "agreement": "The slab's 4 methods with dispersion agree on the sign, and span 0.19 eV, or 119% of r²SCAN+rVV10's value."}, {"quantity": "reaction energy with all the products on the surface, from the reactants apart", "eV": {"r²SCAN+rVV10": -0.67, "HSE06-D3(BJ)": -0.86, "optB88-vdW": -0.68, "rev-vdW-DF2": -0.52}, "agreement": "The slab's 4 methods with dispersion agree on the sign, and span 0.34 eV, or 51% of r²SCAN+rVV10's value."}], "states": [{"state": "the saddle", "is": "a saddle", "energy_eV": -0.16, "lengths_Å": {"H81–Mo85": 1.78, "O86–Ge54": 2.49, "Ge54–H81": 1.96}, "angles_deg": {"Ge54–H81–Mo85": 112, "H81–Ge54–O86": 65}, "imaginary_wavenumber_per_cm": 162, "bonded_neighbours_Å": {"Ge54": "H81 1.96, Si43 2.37, Si55 2.53, Ge46 2.41, Mo85 3.10", "H81": "Mo85 1.78, Ge54 1.96", "Mo85": "O87 1.71, O86 1.73, H81 1.78, Cl89 2.30, Cl88 2.46, Ge54 3.10", "O86": "Mo85 1.73"}, "loewdin_charges_e": {"Ge54": 0.19, "H81": -0.11, "Mo85": 1.47, "O86": -0.49, "mean of all atoms": 0.04}, "gap_eV": {"r²SCAN+rVV10": 1.15, "HSE06-D3(BJ)": 1.63}, "dipole_e_Å": -0.47}, {"state": "the path's end", "is": "a minimum", "energy_eV": -0.67, "lengths_Å": {"H81–Mo85": 1.71, "O86–Ge54": 1.91, "Ge54–H81": 3.02}, "bonded_neighbours_Å": {"Ge54": "O86 1.91, Si43 2.40, Si55 2.48, Ge46 2.43", "H81": "Mo85 1.71", "Mo85": "O87 1.70, O86 1.78, O73 2.28, H81 1.71, Cl89 2.30, Cl88 2.51", "O86": "Mo85 1.78, Ge54 1.91"}, "loewdin_charges_e": {"Ge54": 0.35, "H81": -0.15, "Mo85": 1.49, "O86": -0.54, "mean of all atoms": 0.04}, "gap_eV": {"r²SCAN+rVV10": 0.78, "HSE06-D3(BJ)": 1.35}, "dipole_e_Å": -0.32, "other_bonds_since_the_reactants": "O73–Mo85 formed"}]}, {"sort": "scission of its Mo–Cl bond", "equation": "MoO₂Cl₂ → MoO₂Cl* + Cl*, opening one of the face's Si–Ge bonds", "reacting_bonds": {"where_the_path's_search_began": "with the molecule's Mo brought to a GeH bonded to two Ge and one Si, and its Cl to a Si atom bonded to two Ge, one O and one Si, across the bond between those", "bonds_to_form": ["Mo85–Ge52", "Cl88–Si49"], "bonds_to_break": ["Mo85–Cl88", "Ge52–Si49"]}, "outcome": "Two saddles were found on the path. The path gave no sound product, so that was searched for apart, with the potential, and relaxed by DFT.", "values": [{"quantity": "barrier, from the bound molecule to the highest saddle", "eV": {"r²SCAN+rVV10": 0.8, "HSE06-D3(BJ)": 0.88, "optB88-vdW": 0.7, "rev-vdW-DF2": 0.69}, "agreement": "The slab's 4 methods with dispersion span 0.19 eV, or 24% of r²SCAN+rVV10's value."}, {"quantity": "energy of the highest saddle, from the reactants apart", "eV": {"r²SCAN+rVV10": -0.12, "HSE06-D3(BJ)": -0.18, "optB88-vdW": -0.22, "rev-vdW-DF2": -0.08}, "agreement": "The slab's 4 methods with dispersion agree on the sign, and span 0.14 eV, or 117% of r²SCAN+rVV10's value."}, {"quantity": "largest rise to a saddle on the path itself, between the two states that give it in r²SCAN+rVV10", "definition": "The energy of saddle 2 less that of intermediate 2. It's the path's largest rise from a minimum to a later saddle.", "eV": {"r²SCAN+rVV10": 0.97, "HSE06-D3(BJ)": 0.72, "optB88-vdW": 1.1, "rev-vdW-DF2": 1.1}, "agreement": "The slab's 4 methods with dispersion span 0.38 eV, or 39% of r²SCAN+rVV10's value."}, {"quantity": "reaction energy with all the products on the surface, from the reactants apart", "eV": {"r²SCAN+rVV10": -0.83, "HSE06-D3(BJ)": -1.01, "optB88-vdW": -0.9, "rev-vdW-DF2": -0.71}, "agreement": "The slab's 4 methods with dispersion agree on the sign, and span 0.30 eV, or 36% of r²SCAN+rVV10's value."}], "notes": ["Where two minima follow each other on the path, the saddle between them wasn't located. They can differ in conformation or in bonding.", "optB88-vdW's values are less sure, since the program warned of saddle 2 (changed spin)."], "states": [{"state": "saddle 1", "is": "a saddle", "energy_eV": -0.12, "lengths_Å": {"Mo85–Ge52": 3.18, "Cl88–Si49": 4.84, "Mo85–Cl88": 2.29, "Ge52–Si49": 2.66}, "angles_deg": {"Cl88–Mo85–Ge52": 152, "Si49–Ge52–Mo85": 72, "Mo85–Cl88–Si49": 41, "Ge52–Si49–Cl88": 85}, "imaginary_wavenumber_per_cm": 69, "bonded_neighbours_Å": {"Si49": "O73 1.66, O86 1.75, Si42 2.36, Ge41 2.52, Ge52 2.66", "Ge52": "H78 1.66, Ge44 2.43, Ge45 2.43, Si49 2.66, Mo85 3.18", "Mo85": "O87 1.66, O86 1.87, H78 1.94, Cl88 2.29, Cl89 2.38, Ge52 3.18", "Cl88": "Mo85 2.29"}, "loewdin_charges_e": {"Si49": 0.96, "Ge52": 0.13, "Mo85": 1.46, "Cl88": -0.28, "mean of all atoms": 0.04}, "moments_muB": {"cell": 0.0, "Mo85": 0.51, "Ge52": -0.16}, "gap_eV": {"r²SCAN+rVV10": 0.26, "HSE06-D3(BJ)": 0.58}, "dipole_e_Å": -0.42, "other_bonds_since_the_reactants": "Si49–O86 and H78–Mo85 formed"}, {"state": "the settled product", "bonded_neighbours_Å": {"Si49": "O73 1.64, Cl88 2.12, Si42 2.34, Ge41 2.39", "Ge52": "H78 1.56, Ge44 2.44, Ge45 2.46, Mo85 2.59", "Mo85": "O86 1.69, O87 1.70, Cl89 2.28, Ge52 2.59", "Cl88": "Si49 2.12"}, "loewdin_charges_e": {"Si49": 0.89, "Ge52": -0.12, "Mo85": 1.41, "Cl88": -0.27, "mean of all atoms": 0.04}, "gap_eV": {"r²SCAN+rVV10": 0.6, "HSE06-D3(BJ)": 1.06}, "dipole_e_Å": -0.19}]}, {"sort": "a reaction in which the face's Si–Ge bond parts", "equation": "MoO₂Cl₂ → MoOCl₂(H)* + O*, with what it took from the face in brackets, with further changes of bonds", "reacting_bonds": {"where_the_path's_search_began": "as in a pose that reacted while it was relaxed", "bonds_to_form": ["O86–Si49"], "bonds_to_break": ["Si49–Ge52"], "pairs_that_the_search_drew_together": ["Mo85–Ge52"]}, "outcome": "One saddle was found on the path.", "clusters": "A value “on a cluster” is the slab's in HSE06-D3(BJ), plus the named method's less HSE06-D3(BJ)'s on H16Cl2Ge6MoO4Si5, which is cut from each structure around the reacting atoms, with H on its 12 cut bonds. A gas is its own cluster. Those runs are the DFT code's, all-electron and scalar-relativistic, with the functionals in x2c-TZVPPall with added diffuse functions, and with no counterpoise correction. Whatever the cluster leaves out, such as most of a molecule's binding by dispersion, stays the hybrid's. As a test of the cut, the change from r²SCAN+rVV10 to HSE06-D3(BJ) in the barrier differs by 0.03 eV between cluster and slab, or 4% of that value.", "values": [{"quantity": "barrier, from the bound molecule to the highest saddle", "eV": {"r²SCAN+rVV10": 0.95, "HSE06-D3(BJ)": 1.07, "optB88-vdW": 0.81, "rev-vdW-DF2": 0.78}, "agreement": "The slab's 4 methods with dispersion span 0.29 eV, or 31% of r²SCAN+rVV10's value."}, {"quantity": "energy of the highest saddle, from the reactants apart", "eV": {"r²SCAN+rVV10": 0.03, "HSE06-D3(BJ)": 0.01, "optB88-vdW": -0.11, "rev-vdW-DF2": 0.01, "ωB97M-V on a cluster": 0.32}, "agreement": "The slab's 4 methods with dispersion lie on both sides of zero, and span 0.14 eV."}, {"quantity": "reaction energy with all the products on the surface, from the reactants apart", "eV": {"r²SCAN+rVV10": -1.58, "HSE06-D3(BJ)": -1.96, "optB88-vdW": -1.54, "rev-vdW-DF2": -1.35, "ωB97M-V on a cluster": -2.18}, "agreement": "The slab's 4 methods with dispersion agree on the sign, and span 0.61 eV, or 39% of r²SCAN+rVV10's value."}], "notes": ["Where two minima follow each other on the path, the saddle between them wasn't located. They can differ in conformation or in bonding."], "states": [{"state": "the saddle", "is": "a saddle", "energy_eV": 0.03, "lengths_Å": {"O86–Si49": 1.97, "Si49–Ge52": 2.57, "Mo85–Ge52": 3.22}, "angles_deg": {"Ge52–Si49–O86": 72}, "imaginary_wavenumber_per_cm": 100, "bonded_neighbours_Å": {"Si49": "O73 1.67, O86 1.97, Ge41 2.40, Ge52 2.57, Si42 2.41", "Ge52": "H78 1.65, Ge45 2.43, Ge44 2.43, Si49 2.57, Mo85 3.22", "Mo85": "O87 1.68, O86 1.78, H78 1.95, Cl89 2.28, Cl88 2.30, Ge52 3.22", "O86": "Mo85 1.78, Si49 1.97"}, "loewdin_charges_e": {"Si49": 0.82, "Ge52": 0.11, "Mo85": 1.49, "O86": -0.56, "mean of all atoms": 0.04}, "gap_eV": {"r²SCAN+rVV10": 0.26, "HSE06-D3(BJ)": 0.51}, "dipole_e_Å": -0.11, "other_bonds_since_the_reactants": "H78–Mo85 formed"}, {"state": "the path's end", "is": "a minimum", "energy_eV": -1.58, "lengths_Å": {"O86–Si49": 1.67, "Si49–Ge52": 3.38, "Mo85–Ge52": 2.5}, "bonded_neighbours_Å": {"Si49": "O73 1.63, O86 1.67, Si42 2.35, Ge41 2.40", "Ge52": "O86 1.92, Ge45 2.42, Ge44 2.43, Mo85 2.50", "Mo85": "O87 1.66, O86 2.15, H78 1.69, Cl88 2.37, Cl89 2.39, Ge52 2.50", "O86": "Si49 1.67, Ge52 1.92, Mo85 2.15"}, "loewdin_charges_e": {"Si49": 1.1, "Ge52": 0.37, "Mo85": 1.17, "O86": -0.74, "mean of all atoms": 0.04}, "gap_eV": {"r²SCAN+rVV10": 1.46, "HSE06-D3(BJ)": 1.91}, "dipole_e_Å": -0.6, "other_bonds_since_the_reactants": "Ge52–O86 and H78–Mo85 formed, and Ge52–H78 parted"}]}, {"sort": "addition of the face's O–H to its oxo ligand", "equation": "O–H* + MoO₂Cl₂ → O–MoOCl₂(OH)*", "reacting_bonds": {"where_the_path's_search_began": "at an OH bonded to one Si, with that group's own hydrogen", "bonds_to_form": ["H80–O86", "Mo85–O79"], "bonds_to_break": ["O79–H80"]}, "outcome": "One saddle was found on the path.", "values": [{"quantity": "barrier, from the bound molecule to the highest saddle", "eV": {"r²SCAN+rVV10": 0.97, "HSE06-D3(BJ)": 1.22, "optB88-vdW": 0.87, "rev-vdW-DF2": 0.87}, "agreement": "The slab's 4 methods with dispersion span 0.35 eV, or 36% of r²SCAN+rVV10's value."}, {"quantity": "energy of the highest saddle, from the reactants apart", "eV": {"r²SCAN+rVV10": 0.04, "HSE06-D3(BJ)": 0.16, "optB88-vdW": -0.05, "rev-vdW-DF2": 0.1}, "agreement": "The slab's 4 methods with dispersion disagree on the sign, and span 0.21 eV, about a value near zero."}, {"quantity": "reaction energy with all the products on the surface, from the reactants apart", "eV": {"r²SCAN+rVV10": -0.96, "HSE06-D3(BJ)": -0.9, "optB88-vdW": -1.02, "rev-vdW-DF2": -0.84}, "agreement": "The slab's 4 methods with dispersion agree on the sign, and span 0.18 eV, or 19% of r²SCAN+rVV10's value."}], "notes": ["HSE06-D3(BJ)'s values are less sure, since the program warned of the saddle and the path's end (gap may close, unstable filling)."], "states": [{"state": "the saddle", "is": "a saddle", "energy_eV": 0.04, "lengths_Å": {"H80–O86": 1.21, "Mo85–O79": 2.21, "O79–H80": 1.24}, "angles_deg": {"O79–H80–O86": 137, "H80–O79–Mo85": 68}, "imaginary_wavenumber_per_cm": 1526, "bonded_neighbours_Å": {"O79": "H80 1.24, Si53 1.64, Mo85 2.21", "H80": "O86 1.21, O79 1.24, Mo85 2.10", "Mo85": "O87 1.69, O86 1.79, O79 2.21, H80 2.10, Cl88 2.29, Cl89 2.31", "O86": "H80 1.21, Mo85 1.79"}, "loewdin_charges_e": {"O79": -0.77, "H80": 0.39, "Mo85": 1.55, "O86": -0.56, "mean of all atoms": 0.04}, "moments_muB": {"cell": -0.16, "Mo85": -0.38}, "gap_eV": {"r²SCAN+rVV10": 0.01, "HSE06-D3(BJ)": 0.02}, "dipole_e_Å": -0.4}, {"state": "the path's end", "is": "a minimum", "energy_eV": -0.96, "lengths_Å": {"H80–O86": 0.97, "Mo85–O79": 1.92, "O79–H80": 2.38}, "bonded_neighbours_Å": {"O79": "Si53 1.63, Mo85 1.92", "H80": "O86 0.97", "Mo85": "O87 1.68, O86 1.89, O79 1.92, Cl88 2.30, Cl89 2.38", "O86": "H80 0.97, Mo85 1.89"}, "loewdin_charges_e": {"O79": -0.72, "H80": 0.43, "Mo85": 1.6, "O86": -0.65, "mean of all atoms": 0.04}, "moments_muB": {"cell": -0.39, "Mo85": -0.45}, "gap_eV": {"r²SCAN+rVV10": 0.0, "HSE06-D3(BJ)": 0.0}, "dipole_e_Å": -0.55}]}, {"sort": "exchange of its Cl with the face's Ge–H", "equation": "Ge–H* + MoO₂Cl₂ → Ge–MoO₂Cl* + HCl", "reacting_bonds": {"where_the_path's_search_began": "at a GeH bonded to three Si, with that group's own hydrogen", "bonds_to_form": ["H75–Cl89", "Mo85–Ge50"], "bonds_to_break": ["Ge50–H75"], "bonds_free_to_break_or_stay": ["Mo85–Cl89"]}, "outcome": "One saddle was found on the path. The product has a lower form, which a learned potential found and DFT relaxed, and the way to it wasn't calculated.", "values": [{"quantity": "barrier, from the bound molecule to the highest saddle", "eV": {"r²SCAN+rVV10": 1.16, "HSE06-D3(BJ)": 1.17, "optB88-vdW": 1.12, "rev-vdW-DF2": 1.06}, "agreement": "The slab's 4 methods with dispersion span 0.11 eV, or 9% of r²SCAN+rVV10's value."}, {"quantity": "energy of the highest saddle, from the reactants apart", "eV": {"r²SCAN+rVV10": 0.23, "HSE06-D3(BJ)": 0.11, "optB88-vdW": 0.2, "rev-vdW-DF2": 0.3}, "agreement": "The slab's 4 methods with dispersion agree on the sign, and span 0.19 eV, or 83% of r²SCAN+rVV10's value."}, {"quantity": "reaction energy with all the products on the surface, from the reactants apart", "eV": {"r²SCAN+rVV10": -0.27, "HSE06-D3(BJ)": -0.49, "optB88-vdW": -0.29, "rev-vdW-DF2": -0.2}, "agreement": "The slab's 4 methods with dispersion agree on the sign, and span 0.29 eV, or 107% of r²SCAN+rVV10's value."}, {"quantity": "reaction energy with the by-product in the gas, from the reactants apart", "eV": {"r²SCAN+rVV10": 0.3, "HSE06-D3(BJ)": 0.07, "optB88-vdW": 0.24, "rev-vdW-DF2": 0.32}, "agreement": "The slab's 4 methods with dispersion agree on the sign, and span 0.25 eV, or 83% of r²SCAN+rVV10's value."}, {"quantity": "the same, with the product in its settled form", "eV": {"r²SCAN+rVV10": 0.02, "HSE06-D3(BJ)": -0.25, "optB88-vdW": -0.07, "rev-vdW-DF2": 0.01}, "agreement": "The slab's 4 methods with dispersion lie on both sides of zero, and span 0.27 eV."}, {"quantity": "desorption energy of the by-product, which includes the surface's relaxation afterwards, with no barrier searched for", "eV": {"r²SCAN+rVV10": 0.57, "HSE06-D3(BJ)": 0.56, "optB88-vdW": 0.53, "rev-vdW-DF2": 0.52}, "agreement": "The slab's 4 methods with dispersion agree on the sign, and span 0.05 eV, or 9% of r²SCAN+rVV10's value."}], "states": [{"state": "the saddle", "is": "a saddle", "energy_eV": 0.24, "lengths_Å": {"H75–Cl89": 1.49, "Mo85–Ge50": 2.86, "Ge50–H75": 1.99, "Mo85–Cl89": 2.76}, "angles_deg": {"Ge50–H75–Cl89": 171, "Mo85–Cl89–H75": 53, "H75–Ge50–Mo85": 50, "Cl89–Mo85–Ge50": 76}, "imaginary_wavenumber_per_cm": 212, "bonded_neighbours_Å": {"Ge50": "Si42 2.41, Si47 2.44, Si53 2.51, Mo85 2.86", "H75": "Cl89 1.49", "Mo85": "O86 1.69, O87 1.69, O73 2.39, Cl88 2.30, Cl89 2.76, Ge50 2.86", "Cl89": "H75 1.49, Mo85 2.76"}, "loewdin_charges_e": {"Ge50": -0.23, "H75": 0.13, "Mo85": 1.46, "Cl89": -0.25, "mean of all atoms": 0.04}, "gap_eV": {"r²SCAN+rVV10": 0.94, "HSE06-D3(BJ)": 1.47}, "dipole_e_Å": -0.17, "other_bonds_since_the_reactants": "O73–Mo85 formed"}, {"state": "the path's end", "is": "a minimum", "energy_eV": -0.27, "lengths_Å": {"H75–Cl89": 1.67, "Mo85–Ge50": 2.72, "Ge50–H75": 3.12, "Mo85–Cl89": 2.61}, "bonded_neighbours_Å": {"Ge50": "Si42 2.40, Si47 2.43, Si53 2.44, Mo85 2.72", "H75": "O79 1.11, Cl89 1.67", "Mo85": "O86 1.69, O87 1.70, O73 2.54, Cl88 2.32, Cl89 2.61, Ge50 2.72", "Cl89": "H75 1.67, Mo85 2.61"}, "loewdin_charges_e": {"Ge50": -0.23, "H75": 0.34, "Mo85": 1.45, "Cl89": -0.39, "mean of all atoms": 0.03}, "gap_eV": {"r²SCAN+rVV10": 1.4, "HSE06-D3(BJ)": 1.89}, "dipole_e_Å": -0.3, "other_bonds_since_the_reactants": "O73–Mo85 and H75–O79 formed"}, {"state": "the surface after the step", "is": "a minimum", "lengths_Å": {"Mo85–Ge50": 2.63}, "bonded_neighbours_Å": {"Ge50": "Si42 2.41, Si47 2.42, Si53 2.46, Mo85 2.63", "Mo85": "O87 1.69, O86 1.69, O73 2.50, Cl88 2.29, Ge50 2.63"}, "loewdin_charges_e": {"Ge50": -0.26, "Mo85": 1.44, "mean of all atoms": 0.04}, "gap_eV": {"r²SCAN+rVV10": 0.95, "HSE06-D3(BJ)": 1.49}, "band_edges_from_the_vacuum_eV": {"r²SCAN+rVV10": {"highest_filled": -5.14, "lowest_empty": -4.19}, "HSE06-D3(BJ)": {"highest_filled": -5.4, "lowest_empty": -3.9}}, "dipole_e_Å": -0.07, "other_bonds_since_the_reactants": "O73–Mo85 formed"}, {"state": "the settled product", "bonded_neighbours_Å": {"Ge50": "Si42 2.40, Si47 2.41, Si53 2.46, Mo85 2.56", "Mo85": "O86 1.69, O87 1.70, Cl88 2.26, Ge50 2.56"}, "loewdin_charges_e": {"Ge50": -0.26, "Mo85": 1.44, "mean of all atoms": 0.04}, "gap_eV": {"r²SCAN+rVV10": 0.66, "HSE06-D3(BJ)": 1.15}, "dipole_e_Å": -0.11}]}], "other_sorts_that_were_searched": [{"sort": "a swap of its Cl for the hydrogen of the face's Ge–H", "equation": "Ge–H* + MoO₂Cl₂ → Ge–Cl* + MoHO₂Cl", "outcome": "The potential ranked it behind those above, so DFT didn't follow it."}], "rates": {"about": "Rates are by transition-state theory, from each named method's energies on r²SCAN+rVV10's structures, with a value for each temperature. The spread is the range of the methods' logarithms. rev-vdW-DF2 and optB88-vdW are close kin, so their agreement shows little. Gases are ideal, with their translation, rigid rotation, symmetry number and spin. Calculated vibrations are r²SCAN+rVV10's harmonic ones, of the whole molecule and of the surface's light atoms that it engages. A small imaginary one counts as real, and any under 50 cm⁻¹ is raised to that. Estimated vibrations come from a rule of ours, which turns a gas's rigid motions into soft vibrations and is fitted to calculated ones, so their prefactors are only typical ones. On 919 calculated states, most of them outside that fit, it misses the free energy's thermal part by 12% on average (about 13-fold in a rate at 280 °C), and by far more with bulky ligands, so it's shifted to match a like calculated state where there is one. Every site is taken to cover 0.2 nm², to match the calculated one, to ignore its neighbours and to trap each molecule that strikes it while it's empty. Desorption follows from that by detailed balance. “At once” marks a constant over kT/h, about 10¹³ s⁻¹, where this theory fails and no spread is given. A reaction's rate is how fast an unreacted site is converted for good, if that were its only reaction. A product can fall back until its by-product leaves, or until a further step uses it up, which is assumed to take a second. Only the time that a site spends unreacted is counted, so a rate can exceed that step's. The rate includes the wait for a molecule, so it can't exceed the collisions, and methods that all reach that limit may still differ on the barrier. Tunnelling, other conformers and a weakly bound molecule's free gliding are left out, so the spread isn't the whole error. These are single steps on an ideal face, and not rates of growth.", "celsius": [150, 250, 350, 450], "gas_pressure_Pa": 10, "log10_collisions_with_a_site_per_second": [4.3, 4.2, 4.2, 4.1], "the_whole_molecule": {"vibrations": "calculated", "entropy_of_adsorption_J_per_mol_K_at_250_C_and_1_bar": -185, "desorption": {"log10_prefactor_per_second_at_250_C": 17.7, "arrhenius_activation_energy_eV_at_250_C": {"r²SCAN+rVV10": 0.81, "rev-vdW-DF2": 0.65, "optB88-vdW": 0.81, "HSE06-D3(BJ)": 0.95}, "log10_rate_constant_per_second": {"r²SCAN+rVV10": [8.0, 9.8, 11.1, 12.0], "rev-vdW-DF2": [9.9, 11.4, 12.4, 13.1], "optB88-vdW": [8.0, 9.9, 11.1, 12.0], "HSE06-D3(BJ)": [6.4, 8.5, 10.0, 11.0], "spread": [3.5, 2.9, 2.4, 2.1]}}, "log10_share_of_sites_taken_if_it_did_not_react": {"r²SCAN+rVV10": [-3.7, -5.6, -6.9, -7.8], "rev-vdW-DF2": [-5.6, -7.2, -8.2, -8.9], "optB88-vdW": [-3.7, -5.6, -6.9, -7.8], "HSE06-D3(BJ)": [-2.1, -4.3, -5.8, -6.9], "spread": [3.5, 2.9, 2.4, 2.0]}}, "reactions": [{"equation": "O–H* + MoO₂Cl₂ → O–MoO₂Cl* + HCl", "vibrations": "calculated", "over_its_transition_state_from_the_bound_molecule": {"log10_prefactor_per_second_at_250_C": 12.7, "arrhenius_activation_energy_eV_at_250_C": {"r²SCAN+rVV10": 0.53, "rev-vdW-DF2": 0.44, "optB88-vdW": 0.48, "HSE06-D3(BJ)": 0.58}, "log10_rate_constant_per_second": {"r²SCAN+rVV10": [6.4, 7.6, 8.4, 9.0], "rev-vdW-DF2": [7.4, 8.4, 9.1, 9.6], "optB88-vdW": [6.9, 8.8, 9.3], "HSE06-D3(BJ)": [5.8, 7.1, 8.7]}}, "log10_reverse_rate_constant_per_second": {"r²SCAN+rVV10": [5.4, 6.8, 7.7, 8.4], "rev-vdW-DF2": [5.1, 6.5, 7.5, 8.2], "optB88-vdW": [4.7, 6.2, 7.3], "HSE06-D3(BJ)": [4.4, 5.9, 7.8]}, "desorption_of_its_by_product": {"log10_prefactor_per_second_at_250_C": 14.9, "arrhenius_activation_energy_eV_at_250_C": {"r²SCAN+rVV10": 0.36, "rev-vdW-DF2": 0.33, "optB88-vdW": 0.38, "HSE06-D3(BJ)": 0.38}, "log10_rate_constant_per_second": {"r²SCAN+rVV10": [10.7, 11.5, 12.0, 12.4], "rev-vdW-DF2": [11.0, 11.8, 12.3, 12.6], "optB88-vdW": [10.4, 11.3, 11.9, 12.3], "HSE06-D3(BJ)": [10.4, 11.3, 11.9, 12.3], "spread": [0.6, 0.5, 0.4, 0.3]}}, "log10_chance_that_a_colliding_molecule_reacts_before_it_leaves": {"r²SCAN+rVV10": [-1.6, -2.3, -2.7, -3.0], "rev-vdW-DF2": [-2.4, -2.9, -3.2, -3.4], "optB88-vdW": [-1.1, -1.8, -2.3, -2.6], "HSE06-D3(BJ)": [-0.7, -1.4, -2.0, -2.4], "spread": [1.7, 1.5, 1.2, 1.0]}, "log10_rate_per_site_per_second_if_it_were_the_only_reaction": {"r²SCAN+rVV10": [2.6, 1.9, 1.5, 1.2], "rev-vdW-DF2": [1.9, 1.3, 0.9, 0.7], "optB88-vdW": [3.2, 2.4, 1.9, 1.5], "HSE06-D3(BJ)": [3.6, 2.8, 2.2, 1.8], "spread": [1.7, 1.5, 1.3, 1.1]}}, {"equation": "Ge–H* + MoO₂Cl₂ → Ge–(MoO₂Cl₂·H)*", "note": "By r²SCAN+rVV10 at 150 °C its product mostly falls back, so its rate rests on the assumed further step, and would be higher if that is quicker.", "vibrations": "calculated and estimated", "over_its_transition_state_from_the_bound_molecule": {"log10_prefactor_per_second_at_250_C": 12.7, "log10_rate_constant_per_second": {"r²SCAN+rVV10": [5.3, 6.7, 7.7, 8.4], "rev-vdW-DF2": [6.5, 7.7, 8.5, 9.1], "optB88-vdW": [6.4, 7.6, 8.4, 9.0], "HSE06-D3(BJ)": [5.3, 6.7, 7.7, 8.4], "spread": [1.2, 1.0, 0.8, 0.7]}}, "log10_rate_per_site_per_second_if_it_were_the_only_reaction": {"r²SCAN+rVV10": [-5.0, -6.8, -7.9, -8.8], "rev-vdW-DF2": [-6.8, -8.2, -9.2, -9.8], "optB88-vdW": [-5.0, -6.7, -7.9, -8.7], "HSE06-D3(BJ)": [-2.8, -5.0, -6.4, -7.5], "spread": [4.0, 3.2, 2.8, 2.3]}}, {"equation": "MoO₂Cl₂ → MoO₂Cl* + Cl*, opening one of the face's Si–Ge bonds", "note": "By r²SCAN+rVV10 at 150 °C its product mostly falls back, so its rate rests on the assumed further step, and would be higher if that is quicker.", "vibrations": "calculated and estimated", "over_its_transition_state_from_the_bound_molecule": {"log10_prefactor_per_second_at_250_C": 12.7, "log10_rate_constant_per_second": {"r²SCAN+rVV10": [4.2, 5.8, 6.9, 7.7], "rev-vdW-DF2": [5.5, 6.9, 7.8, 8.5], "optB88-vdW": [5.4, 6.8, 7.8, 8.4], "HSE06-D3(BJ)": [3.2, 5.0, 6.3, 7.2], "spread": [2.3, 1.9, 1.5, 1.3]}}, "log10_rate_per_site_per_second_if_it_were_the_only_reaction": {"rev-vdW-DF2": [-5.1, -6.9, -8.8], "optB88-vdW": [-2.9, -5.0, -6.5, -7.5], "HSE06-D3(BJ)": [-1.6, -4.0, -5.6, -6.7]}}, {"equation": "MoO₂Cl₂ → MoOCl₂(H)* + O*, with what it took from the face in brackets, with further changes of bonds", "note": "By r²SCAN+rVV10 at 450 °C its product mostly falls back, so its rate rests on the assumed further step, and would be higher if that is quicker.", "vibrations": "calculated and estimated", "over_its_transition_state_from_the_bound_molecule": {"log10_prefactor_per_second_at_250_C": 12.2, "log10_rate_constant_per_second": {"r²SCAN+rVV10": [1.1, 3.2, 4.7], "rev-vdW-DF2": [3.2, 4.9, 6.1, 6.9], "optB88-vdW": [2.8, 4.6, 5.8, 6.7], "HSE06-D3(BJ)": [-0.3, 2.1, 4.9]}}, "log10_rate_per_site_per_second_if_it_were_the_only_reaction": {"r²SCAN+rVV10": [-2.6, -2.4, -2.3, -3.4], "rev-vdW-DF2": [-2.4, -2.3, -3.5, -5.0], "optB88-vdW": [-1.0, -1.1, -2.0], "HSE06-D3(BJ)": [-2.4, -2.3, -2.1, -2.0]}}, {"equation": "O–H* + MoO₂Cl₂ → O–MoOCl₂(OH)*", "note": "By r²SCAN+rVV10 at 150 °C its product mostly falls back, so its rate rests on the assumed further step, and would be higher if that is quicker.", "vibrations": "calculated and estimated", "over_its_transition_state_from_the_bound_molecule": {"log10_prefactor_per_second_at_250_C": 12.7, "log10_rate_constant_per_second": {"r²SCAN+rVV10": [2.9, 4.8, 6.0], "rev-vdW-DF2": [4.1, 6.8, 7.7], "optB88-vdW": [4.0, 6.8, 7.6], "HSE06-D3(BJ)": [-0.1, 2.3, 4.0, 5.2]}}, "log10_rate_per_site_per_second_if_it_were_the_only_reaction": {"r²SCAN+rVV10": [-2.2, -4.4, -6.0, -7.1], "rev-vdW-DF2": [-3.5, -5.6, -6.9, -7.9], "optB88-vdW": [-1.4, -3.8, -5.5, -6.7], "HSE06-D3(BJ)": [-3.0, -5.0, -6.5, -7.5], "spread": [2.1, 1.8, 1.4, 1.2]}}, {"equation": "Ge–H* + MoO₂Cl₂ → Ge–MoO₂Cl* + HCl", "vibrations": "calculated and estimated", "over_its_transition_state_from_the_bound_molecule": {"log10_prefactor_per_second_at_250_C": 12.7, "log10_rate_constant_per_second": {"r²SCAN+rVV10": [0.6, 2.9, 4.5, 5.6], "rev-vdW-DF2": [1.7, 3.8, 5.2, 6.3], "optB88-vdW": [1.0, 3.3, 4.8, 5.9], "HSE06-D3(BJ)": [0.4, 2.8, 4.4, 5.5], "spread": [1.3, 1.0, 0.8, 0.8]}}, "log10_rate_per_site_per_second_if_it_were_the_only_reaction": {"r²SCAN+rVV10": [-3.1, -2.7, -2.4, -2.2], "rev-vdW-DF2": [-3.9, -3.3, -3.0, -2.6], "optB88-vdW": [-2.7, -2.4, -2.1, -1.9], "HSE06-D3(BJ)": [-1.7, -1.6, -1.4, -1.4], "spread": [2.2, 1.7, 1.6, 1.2]}}]}, "run_times": ["placing of the adsorbate's starts, by geometry alone: 2 s on 4 vCPUs (AMD EPYC).", "relaxations with a learned potential, and not DFT, 2 runs (89 atoms): 1 to 37 s each on one shared H100.", "anneals by molecular dynamics, and relaxations with a learned potential, and not DFT, 6 runs (87 to 89 atoms): 11 to 84 s each on one shared H100.", "search for poses with the learned potential PET-MAD-S 1.6.0 and D3 (89 atoms): 603 s on 16 vCPUs (Intel Xeon).", "r²SCAN+rVV10 relaxation, with the learned potential PET-MAD choosing the steps, 26 runs (84 to 89 atoms): 53 to 1,889 s each on 16 vCPUs (AMD EPYC, Intel Xeon).", "r²SCAN+rVV10 single point, with a search for lower electronic states, 50 runs (84 to 89 atoms): 109 to 1,849 s each on 16 vCPUs (AMD EPYC, Intel Xeon).", "r²SCAN+rVV10 relaxation of a molecule in the DFT code, with the learned potential PET-MAD choosing the steps, 3 runs (2 to 5 atoms): 13 to 38 s each on 8 vCPUs (AMD EPYC, Intel Xeon).", "r²SCAN+rVV10 single point of a molecule in the DFT code, with a search for lower electronic states, 3 runs (2 to 5 atoms): 12 to 51 s each on 8 vCPUs (AMD EPYC, Intel Xeon).", "search for the step's paths with the learned potential PET-MAD and D3(BJ), 6 runs (89 atoms): 899 to 5,266 s each on 16 vCPUs (AMD EPYC, Intel Xeon).", "first guesses at the step's saddles with the learned potential PET-MAD and D3(BJ), 6 runs (89 atoms): 180 to 393 s each on 16 vCPUs (AMD EPYC, Intel Xeon).", "searches for saddles and their ends with a learned potential, and not DFT, 18 runs (89 atoms): 27 to 406 s each on one shared H100.", "turning groups about their bonds, with no energies, 6 runs: 2 to 4 s each on 4 vCPUs (AMD EPYC).", "checks of the proposed structures with the learned potential PET-MAD and D3(BJ), 6 runs (89 atoms): 159 to 423 s each on 8 vCPUs (AMD EPYC).", "r²SCAN+rVV10 search for saddles and their ends in the DFT code, with the learned potential PET-MAD choosing the steps, 8 runs (89 atoms): 1,164 to 7,467 s each on 32 vCPUs (AMD EPYC, Intel Xeon).", "r²SCAN+rVV10 search for saddles and their ends in the DFT code, with the learned potential PET-MAD choosing the steps, 2 runs (89 atoms): 10,274 to 21,675 s each on 16 vCPUs (Intel Xeon).", "search for the lowest product with the learned potential PET-MAD and D3(BJ) (89 atoms): 501 s on 16 vCPUs (AMD EPYC).", "rev-vdW-DF2 single point, with a search for lower electronic states, 6 runs (84 to 89 atoms): 168 to 285 s each on 16 vCPUs (Intel Xeon).", "optB88-vdW single point, with a search for lower electronic states, 6 runs (84 to 89 atoms): 148 to 338 s each on 16 vCPUs (AMD EPYC, Intel Xeon).", "HSE06-D3(BJ) single point, with a search for lower electronic states, 6 runs (84 to 89 atoms): 432 to 1,228 s each on 16 vCPUs (AMD EPYC, Intel Xeon).", "rev-vdW-DF2 single point of a molecule in the DFT code, with a search for lower electronic states, 3 runs (2 to 5 atoms): 13 to 16 s each on 8 vCPUs (AMD EPYC, Intel Xeon).", "optB88-vdW single point of a molecule in the DFT code, with a search for lower electronic states, 3 runs (2 to 5 atoms): 13 to 15 s each on 8 vCPUs (AMD EPYC, Intel Xeon).", "HSE06-D3(BJ) single point of a molecule in the DFT code, with a search for lower electronic states, 3 runs (2 to 5 atoms): 14 to 52 s each on 8 vCPUs (AMD EPYC, Intel Xeon).", "rev-vdW-DF2 single points on 5 structures in the DFT code, with a search for lower electronic states (89 atoms): 4,499 s on 16 vCPUs (Intel Xeon).", "optB88-vdW single points on 5 structures in the DFT code, with a search for lower electronic states (89 atoms): 2,239 s on 16 vCPUs (Intel Xeon).", "HSE06-D3(BJ) single points on 5 structures in the DFT code, with a search for lower electronic states (89 atoms): 8,088 s on 16 vCPUs (Intel Xeon).", "rev-vdW-DF2 single points on 4 structures in the DFT code, with a search for lower electronic states, 2 runs (89 atoms): 873 to 964 s each on 16 vCPUs (Intel Xeon).", "optB88-vdW single points on 4 structures in the DFT code, with a search for lower electronic states, 2 runs (89 atoms): 594 to 1,287 s each on 16 vCPUs (Intel Xeon).", "HSE06-D3(BJ) single points on 4 structures in the DFT code, with a search for lower electronic states, 2 runs (89 atoms): 2,578 to 6,161 s each on 16 vCPUs (AMD EPYC, Intel Xeon).", "rev-vdW-DF2 single points on 3 structures in the DFT code, with a search for lower electronic states, 3 runs (89 atoms): 662 to 1,322 s each on 16 vCPUs (Intel Xeon).", "optB88-vdW single points on 3 structures in the DFT code, with a search for lower electronic states, 3 runs (89 atoms): 383 to 971 s each on 16 vCPUs (AMD EPYC, Intel Xeon).", "HSE06-D3(BJ) single points on 3 structures in the DFT code, with a search for lower electronic states, 3 runs (89 atoms): 4,212 to 17,417 s each on 16 vCPUs (Intel Xeon).", "r²SCAN+rVV10 force constants by finite differences in the DFT code, 12 runs (84 to 89 atoms): 379 to 3,005 s each on 16 vCPUs (AMD EPYC, Intel Xeon).", "r²SCAN+rVV10 force constants by finite differences in the DFT code, 2 runs (2 to 5 atoms): 73 to 143 s each on 8 vCPUs (AMD EPYC, Intel Xeon).", "single points of a molecule or a capped cluster in HSE06-D3(BJ), ωB97M-V, r²SCAN+rVV10, in a triple-zeta basis, in the DFT code, 7 runs (2 to 11 atoms): 6 to 62 s each on 8 vCPUs (AMD EPYC, Intel Xeon).", "CCSD(T) of a molecule or a capped cluster in a triple-zeta basis, with MP2 in a quadruple-zeta one, in the DFT code, 2 runs (2 to 6 atoms): 8 to 9 s each on 8 vCPUs (Intel Xeon).", "CCSD(T) of a molecule or a capped cluster in a triple-zeta basis, with MP2 in a quadruple-zeta one, in the DFT code, 5 runs (5 to 11 atoms): 24 to 424 s each on 16 vCPUs (AMD EPYC, Intel Xeon).", "single points of a molecule or a capped cluster in HSE06-D3(BJ), ωB97M-V, r²SCAN+rVV10, in a triple-zeta basis, in the DFT code, 4 runs (29 to 34 atoms): 50 to 252 s each on 16 vCPUs (Intel Xeon)."]}